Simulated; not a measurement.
{"formula": "BaGeTeO6", "space_group": "P-31c", "property": "Seebeck coefficient against doping and temperature", "of": {"carriers": "holes"}, "method": {"name": "Boltzmann equation at a constant relaxation time, on r²SCAN's bands with spin–orbit coupling", "program": "The DFT code and BoltzTraP2 26.3.1", "known_error": "In our only tests with gaps over 1 eV in r²SCAN, on three oxides and TiCoSb, whose gaps reach 2.2 eV, it fell short of all 14 measured coefficients, typically by a third."}, "notes": ["BoltzTraP2 interpolated the bands from 53 k-points that symmetry leaves distinct, and misses further points near the edges by about 3 meV.", "Each mass is that of one parabolic band with as many holes and the same conductivity or Seebeck coefficient.", "The values without an axis are for grains of all orientations side by side.", "While one sign of carrier conducts, the coefficient depends on how the relaxation time changes with energy, and not on its length. The second set of values has scattering in proportion to the density of states, which in doped crystals missed measurements by more, nearly always falling short, and sometimes had the wrong sign.", "Doping only moves the Fermi level in the static crystal's bands, which is crude at 10²¹ per cm³. Phonon drag and polarons are left out, and whether the crystal can be so doped or so heated isn't calculated.", "The remaining notes are on the crystal's structure and ground state.", "The gap in r²SCAN is typically 20 to 30% too narrow, by our tests."], "caution": "Some of these results are doubtful; see the notes after them.", "values": {"net_doping_per_cm3": [1e+18, 1e+19, 1e+20, 1e+21], "seebeck_coefficient_microvolt_per_K": {"300 K": [770, 571, 374, 180], "600 K": [834, 636, 437, 239], "900 K": [873, 675, 476, 278]}, "seebeck_coefficient_with_scattering_by_density_of_states_microvolt_per_K": {"300 K": [718, 520, 322, 135], "600 K": [801, 602, 404, 208], "900 K": [850, 652, 454, 257]}, "seebeck_coefficient_by_axis_microvolt_per_K": {"a": {"300 K": [761, 562, 364, 168], "600 K": [824, 626, 428, 230], "900 K": [868, 670, 472, 274]}, "c": {"300 K": [797, 599, 402, 215], "600 K": [855, 657, 459, 260], "900 K": [883, 684, 486, 287]}}, "conductivity_over_relaxation_time_1e18_per_ohm_m_s": {"300 K": [0.0056, 0.056, 0.55, 4.9], "600 K": [0.003, 0.03, 0.3, 2.8], "900 K": [0.002, 0.02, 0.2, 1.9]}, "conductivity_over_relaxation_time_by_axis_1e18_per_ohm_m_s": {"a": {"300 K": [0.0064, 0.064, 0.63, 5.4], "600 K": [0.0031, 0.031, 0.31, 2.9], "900 K": [0.002, 0.02, 0.2, 1.9]}, "c": {"300 K": [0.0041, 0.041, 0.41, 3.8], "600 K": [0.0028, 0.028, 0.28, 2.6], "900 K": [0.002, 0.02, 0.2, 1.9]}}, "fermi_level_below_the_valence_band_top_eV": {"300 K": [-0.18, -0.12, -0.06, 0.01], "600 K": [-0.42, -0.3, -0.18, -0.06], "900 K": [-0.68, -0.5, -0.32, -0.14]}, "conductivity_mass_in_electron_masses": {"300 K": [5.0, 5.0, 5.1, 5.8], "600 K": [9.3, 9.4, 9.4, 10], "900 K": [14, 14, 14, 15]}, "seebeck_mass_in_electron_masses": {"300 K": [8.5, 8.5, 8.5, 8.1], "600 K": [7.0, 7.0, 7.0, 6.7], "900 K": [6.3, 6.3, 6.3, 6.1]}, "highest_power_factor_over_relaxation_time_1e10_W_per_m_K2_s": {"300 K": 16, "600 K": 16, "900 K": 15}, "doping_at_that_power_factor_per_cm3": {"300 K": 9e+20, "600 K": 1e+21, "900 K": 1e+21}, "seebeck_coefficient_at_that_power_factor_microvolt_per_K": {"300 K": 186, "600 K": 239, "900 K": 278}, "gap_of_these_bands_eV": 3.94}, "structure": {"cell": {"a": 5.11, "c": 11.698}, "sites": [["Ba", "2b", 0, 0, 0], ["Ge", "2c", "1/3", "2/3", 0.25], ["Te", "2d", "2/3", "1/3", 0.25], ["O", "12i", 0.0039, 0.3886, 0.1572]], "relaxed_in": "r²SCAN", "starting_structure": "a calculated one from the Alexandria database"}, "ground_state": {"method": "r²SCAN", "program": "dft", "energy_above_hull_meV_per_atom": 0, "magnetic_order": "none"}, "notes_on_the_results": {"notes": ["The holes are so heavy that they may hop rather than move in bands, which the calculation assumes.", "The bands have a gap of 3.94 eV, against a gap of 3.95 eV without spin–orbit coupling.", "Within 0.3 eV of their top, the valence bands have maxima at a point near k = (0.17, 0.15, 0.33) (6 valleys), at a point near k = (0.38, −0.19, 0.36) (one valley, 0.06 eV lower), at a point near k = (0.31, −0.15, 0.36) (6 valleys, 0.15 eV lower), at a point near k = (0.25, −0.12, 0.28) (6 valleys, 0.18 eV lower) and further off at other points. Here k is in the reciprocal axes of the conventional cell. Valleys with a barrier of under 15 meV between them count as one.", "The highest power factor is sought among the dopings of 10¹⁷ to 10²¹ per cm³ that give the coefficient the carriers' own sign, and leave the Fermi level within 0.5 eV of the gap. At 600 and 900 K it is still rising at one of those limits."]}, "run_times": {"this_property": ["r²SCAN+SOC single point with band energies, 2 runs (18 atoms, 48 k-points): 23 s (bands at 35 k-points) and 31 s (bands at 58 k-points) on 16 vCPUs (Intel Xeon).", "BoltzTraP2, band interpolation and Boltzmann transport (18 atoms, 20 bands, 53 irreducible k-points): 5 s on 4 vCPUs (AMD EPYC).", "BoltzTraP2, band interpolation and search for valleys (18 atoms, 20 bands, 53 irreducible k-points): 2 s on 4 vCPUs (AMD EPYC).", "Together these used 15 vCPU-minutes."]}}